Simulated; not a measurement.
{"formula": "NiInCr4S8", "space_group": "F-43m", "property": "lattice thermal conductivity", "of": {"temperature_K": 600}, "method": {"name": "the phonons' Boltzmann equation with three-phonon, four-phonon and isotope scattering but none by spins, and wave-like tunnelling between branches, on forces from r²SCAN", "program": "The DFT code, phono3py 4.13 and FourPhonon 1.3, with our own scripts for the force constants", "known_error": "In our test of r²SCAN near 300 K on 44 crystals that are bonded in three dimensions, it lay typically 13% above single crystals' measured values and 50% above polycrystals', and one in ten was off by a factor of 2. None of those was a metal or a magnet, or held hydrogen."}, "notes": ["The crystal is taken as perfectly ordered, and any mixing of its elements on one kind of site, as in a solid solution, would usually lower the conductivity, and greatly if their masses differ widely.", "The conductivity is a mean over directions, for the perfect lattice as it is at 0 K, whether or not that survives to this temperature.", "The force constants were fitted to the forces in 28 randomly displaced supercells, with Born charges found by perturbation theory with PBEsol+U, on the crystal as relaxed in that, with a U of 2.8 eV on Cr and 6.2 eV on Ni.", "The strongest bonds set the cubic forces' share, which says little of a loosely held atom.", "The carriers' medians are weighted by the heat that each mode carries, and that of the free path needn't be the product of the other two. These medians follow whichever modes still carry the heat, so more scattering can raise them.", "Branches are counted from the lowest at each wavevector.", "The phonons' mesh has 729 wavevectors, and a listed mode's share of the heat is that of all its equivalent wavevectors together. The modes nearest Γ also stand for the longer waves that the mesh misses, so their shares, and those of the lowest frequencies, depend on the mesh.", "Tunnelling between branches is in the conductivity, and is left out of the shares of the heat and of the medians.", "An element's sites are numbered in the order in which the structure lists them.", "The heat capacity and the diffusivity too are the vibrations' alone.", "Wavevectors q are in the reciprocal axes of the conventional cell.", "The remaining notes are on the crystal's structure and ground state.", "r²SCAN's large moments can open a gap in a chalcogenide or pnictide of Fe, Co or Ni that is really a metal, as FeSe is, though a real gap may also be over twice as wide.", "r²SCAN can choose the wrong magnetic order, or give one to a crystal that really has none."], "caution": "The crystal's structure or ground state is in some doubt; see the notes after the results.", "values": {"conductivity_W_per_m_K": 5.1, "isotopically_pure_conductivity_W_per_m_K": 5.1, "conductivity_in_100_nm_grains_W_per_m_K": 3.3, "frequency_below_which_heat_is_carried_in_100_nm_grains_cm-1": {"50%": 69, "90%": 183}, "percent_of_heat_by_the_lowest_three_branches_in_100_nm_grains": 70, "lattice_thermal_diffusivity_mm2_per_s": 2.3, "isochoric_heat_capacity_MJ_per_m3_K": 2.22, "heat_carriers": {"median_free_path_nm": 47, "median_speed_km_per_s": 2.9, "median_lifetime_ps": 13, "percent_of_heat_capacity_that_carries_half_the_heat": 0.73}, "frequency_below_which_heat_is_carried_cm-1": {"50%": 53, "90%": 157}, "percent_of_heat_by_frequency_cm-1": {"0 to 20": 10, "20 to 40": 26, "40 to 60": 17, "60 to 80": 21, "80 to 100": 7, "100 to 120": 2, "120 to 140": 3, "140 to 160": 4, "160 to 180": 3, "180 to 200": 2, "over 200": 4}, "percent_of_heat_by_branch": {"1": 26, "2": 32, "3": 23, "4": 1, "5": 1, "6": 1, "7 to 42": 16}, "modes_that_carry_the_most_heat": [{"branch": 3, "at": "q = (1/9, 1/9, 1/9)", "equivalent_wavevectors": 8, "frequency_cm-1": 38, "speed_km_per_s": 5.8, "lifetime_ps": 32, "percent_of_heat": 7.5}, {"branch": 1, "at": "q = (1/9, 1/9, 1/9)", "equivalent_wavevectors": 8, "frequency_cm-1": 19, "speed_km_per_s": 2.9, "lifetime_ps": 88, "percent_of_heat": 4.9}, {"branch": 2, "at": "q = (1/9, 1/9, 1/9)", "equivalent_wavevectors": 8, "frequency_cm-1": 19, "speed_km_per_s": 2.9, "lifetime_ps": 88, "percent_of_heat": 4.9}, {"branch": 3, "at": "q = (1/3, 1/9, 1/9)", "equivalent_wavevectors": 24, "frequency_cm-1": 69, "speed_km_per_s": 5.1, "lifetime_ps": 9.5, "percent_of_heat": 3.6}, {"branch": 1, "at": "q = (2/9, 0, 0)", "equivalent_wavevectors": 6, "frequency_cm-1": 23, "speed_km_per_s": 3.1, "lifetime_ps": 78, "percent_of_heat": 3.6}, {"branch": 2, "at": "q = (2/9, 0, 0)", "equivalent_wavevectors": 6, "frequency_cm-1": 23, "speed_km_per_s": 3.1, "lifetime_ps": 78, "percent_of_heat": 3.6}, {"branch": 3, "at": "q = (2/9, 0, 0)", "equivalent_wavevectors": 6, "frequency_cm-1": 42, "speed_km_per_s": 5.5, "lifetime_ps": 22, "percent_of_heat": 3.3}, {"branch": 2, "at": "q = (1/3, 1/9, 1/9)", "equivalent_wavevectors": 24, "frequency_cm-1": 37, "speed_km_per_s": 2.9, "lifetime_ps": 28, "percent_of_heat": 3.2}], "heat_capacity_weighted_anharmonic_linewidth_percent_of_frequency": 1.7, "cubic_forces_at_classical_thermal_displacements_percent_of_harmonic": 24, "four_phonon_percent_of_heat_carrying_phonons_scattering": 13, "tunnelling_percent_of_conductivity": 5}, "structure": {"cell": {"a": 10.04}, "sites": [["Ni", "4a", 0, 0, 0], ["In", "4c", 0.25, 0.25, 0.25], ["Cr", "16e", 0.6307, 0.6307, 0.6307], ["S", "16e", 0.3898, 0.3898, 0.3898], ["S", "16e", 0.8694, 0.8694, 0.8694]], "relaxed_in": "r²SCAN", "starting_structure": "a calculated one, made by putting other elements into a structure from the Materials Project or the Crystallography Open Database and relaxing it with the learned potential PET-OMat"}, "ground_state": {"method": "r²SCAN", "program": "dft", "energy_above_hull_meV_per_atom": 0, "magnetic_order": "antiferromagnetic"}, "notes_on_the_results": {"notes": ["The forces are those of the antiferromagnetic state that was calculated, at 0 K. Its spins then have less symmetry than the crystal, so the fit averages the force constants over their domains, and misses the harmonic forces by 7.2%. Heat that the spins carry is left out, and so is their scattering of phonons. That scattering would lower the lattice's part, above all where the spins are disordered. In our test at 300 K, MnF₂, MnO and MnTe, and NiO and Fe₂O₃ with a U, came out at 0.7 to 1.4 times their measured conductivities, but Cr₂O₃ at 3.4 times.", "The conductivity would be 15% higher without four-phonon scattering, and unchanged in the relaxation-time approximation.", "Our own correction for the longest sound waves, which phono3py's mesh samples poorly, gives 13% of the conductivity.", "The grains' walls are taken to scatter every phonon. The conductivity in grains includes 0.27 W/(m K) of tunnelling, which was calculated again with the walls' scattering added to the modes' widths.", "Tunnelling isn't calculated again for the mean values without four-phonon scattering and with one isotope of each element, but is held at 0.27 W/(m K).", "By the fitted force constants, the lowest optical mode at Γ is 104 cm⁻¹, with 61% of its kinetic energy on In, 21% on S (12% on S1) and 16% on Cr; and the lowest mode of the waves that double the cell, at L, is 66 cm⁻¹, moving the atoms mostly across the wavevector, with 37% of its kinetic energy on S (21% on S1 and 16% on S2), 30% on In and 30% on Cr. A mode can be low because its atoms are heavy, so these shares needn't show which atom is held most loosely.", "A separate calculation of its harmonic spectrum, by frozen waves, found no imaginary mode at its own wavevectors.", "The remaining notes are on the crystal's structure and ground state.", "In its magnetic order, a distortion strains the crystal by up to 2.1% and shifts atoms by up to 0.08 Å, which is averaged out in the structure that is given."]}, "run_times": {"this_property": ["Drawing of randomly displaced supercells: 2 s on 4 vCPUs (AMD EPYC).", "r²SCAN single point, 32 runs (spin-polarised): from 55 s (84 atoms, 4 k-points) to 15 min (140 atoms, 12 k-points) on 16 vCPUs, summing to 2.0 h.", "PBEsol+U single point, 3 runs (28 atoms, spin-polarised): from 23 s (36 k-points) to 48 s (72 k-points) on 4 vCPUs (AMD EPYC), summing to 96 s.", "PBEsol+U single point (28 atoms, 128 k-points, spin-polarised): 28 s on 16 vCPUs (AMD EPYC).", "PBEsol+U search for the lowest filling of the orbitals (28 atoms, 4 k-points, spin-polarised, light settings): 62 s on 4 vCPUs (AMD EPYC).", "PBEsol+U relaxation (28 atoms, 36 k-points, spin-polarised, 6 steps): 27 s on 16 vCPUs (AMD EPYC).", "PBEsol+U single point with band energies, 3 runs (28 atoms, 72 k-points, spin-polarised): from 22 s (bands at 5 k-points) to 39 s (bands at 45 k-points) on 16 vCPUs (AMD EPYC), summing to 88 s.", "PBEsol+U DFPT permittivity and Born charges with their ground state (28 atoms, 54 k-points, 96-point k-mesh for the field's response in a reduced basis, spin-polarised): 9.8 min on 32 vCPUs (AMD EPYC).", "phono3py and FourPhonon, phonon Boltzmann transport with three-phonon scattering and randomly sampled four-phonon processes, after a fit of force constants to given forces (14 atoms, 729 three-phonon q-points): 89 s on 16 vCPUs (AMD EPYC).", "Together these used 38 vCPU-hours."]}}